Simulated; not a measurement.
{"formula": "Cs2Nb3O5Cl7", "space_group": "C2/c", "property": "lattice thermal conductivity", "of": {"temperature_K": 600}, "method": {"name": "the phonons' Boltzmann equation with three-phonon, four-phonon and isotope scattering, and wave-like tunnelling between branches, on forces from r²SCAN+rVV10", "program": "The DFT code, phono3py 4.13 and FourPhonon 1.3, with our own scripts for the force constants", "known_error": "In our tests near 300 K, some in PBEsol, crystals that were too anharmonic for this method or had imaginary modes came out at 0.3 to 4 times the measured value."}, "notes": ["The crystal is taken as perfectly ordered, and any mixing of its elements on one kind of site, as in a solid solution, would usually lower the conductivity, and greatly if their masses differ widely.", "An element's sites are numbered in the order in which the structure lists them.", "Wavevectors q are in the reciprocal axes of the conventional cell.", "The remaining notes are on the crystal's structure and ground state.", "The gap in r²SCAN+rVV10 is typically 20 to 30% too narrow, by our tests."], "caution": "Some of these results are doubtful; see the notes after them.", "structure": {"cell": {"a": 17.177, "b": 8.874, "c": 11.096, "beta": 109.7}, "sites": [["Cs", "8f", 0.1996, 0.0468, 0.3545], ["Nb", "4e", 0, 0.4657, 0.25], ["Nb", "8f", 0.0028, 0.2128, 0.976], ["O", "4a", 0, 0, 0], ["O", "8f", 0.0008, 0.3981, 0.8764], ["O", "8f", 0.0007, 0.2868, 0.1247], ["Cl", "4e", 0, 0.9051, 0.25], ["Cl", "8f", 0.1467, 0.2102, 0.616], ["Cl", "8f", 0.1481, 0.4414, 0.3257], ["Cl", "8f", 0.1515, 0.2178, 0.0419]], "relaxed_in": "r²SCAN+rVV10", "starting_structure": "a calculated one from the Materials Project"}, "values": {"conductivity_W_per_m_K": null}, "ground_state": {"method": "r²SCAN+rVV10", "program": "dft", "energy_above_hull_meV_per_atom": 0, "magnetic_order": "none"}, "notes_on_the_results": {"notes": ["The conductivity isn't settled, since at 600 K the calculated widths of its phonons are on average 14.1% of their frequencies, and we trust this perturbation theory only up to 8%. Without four-phonon scattering, whose calculated rates are unsure once they are so high, the mean width would be 9.3%. The fitted force constants give no imaginary phonon.", "The solution itself came to 0.66 W/(m K), as a mean over directions. That and the figures below may be far off, and count as no values. In our tests, crystals that were too anharmonic mostly came out at 0.4 to 0.9 times their measured conductivities, but CuI at 4 times. The force constants were fitted to the forces in 70 randomly displaced supercells, with Born charges found by perturbation theory with r²SCAN.", "By direction, the solution came to 0.43 W/(m K) along a, 0.82 along b and 0.77 along c, and its principal values are 0.39, 0.77 and 0.82. The lowest lies along the normal to b and c.", "The heat capacity is 1.69 MJ/(m³ K). In displacements as large as classical thermal motion's, the cubic forces are 25% of the harmonic ones. The strongest bonds set that figure, which says little of a loosely held atom. Over all the modes, most of which carry little heat, the phonons' widths are on average 14.1% of their frequencies, and would be 9.3% without four-phonon scattering. Four-phonon collisions make 25% of the scattering of those that carry the heat.", "Half of the heat is carried by phonons below 287 cm⁻¹, and nine tenths below 771, in a spectrum that reaches 943 and whose widest gap runs from 429 to 523. Half is carried by free paths of over 0.69 nm, in modes that hold 4.2% of the heat capacity. Half is carried by phonons that are faster than 2.5 km/s, and half by those that live longer than 0.26 ps. These medians follow whichever modes still carry the heat, so more scattering can raise them. Those figures are of the mean over directions. In the worst one, half of the heat is carried by modes that hold 0.29% of the heat capacity, and the carriers' velocities have a median component that way of 2.4 km/s, and their lifetimes a median of 0.37 ps. In the best, those are 2.4%, 1.9 km/s and 0.20 ps.", "By frequency, in steps of 100 cm⁻¹ from zero, the shares of the heat are 31, 10, 11, 18, 1, 3, 5, 17 and 5%. By branch, counted from the lowest at each wavevector, the first 6 carry 4, 5, 6, 2, 1 and 1%, and the other 96 together 81%.", "These are the 8 modes with the largest shares of the heat on this mesh of 150 wavevectors, each with its number of equivalent wavevectors, its frequency, speed and lifetime, and their joint share: branch 97 at q = (1/3, 1/5, 0), ×4, 728 cm⁻¹, 21 km/s, 0.13 ps, 3.3%; branch 3 at q = (1/3, 0, 0), ×2, 21 cm⁻¹, 2.9 km/s, 7.0 ps, 3.3%; branch 2 at q = (0, 0, 1/5), ×2, 17 cm⁻¹, 2.7 km/s, 6.6 ps, 2.6%; branch 1 at q = (0, 0, 1/5), ×2, 10 cm⁻¹, 1.7 km/s, 9.7 ps, 1.5%; branch 97 at q = (1/3, 1/5, 1/5), ×4, 746 cm⁻¹, 12 km/s, 0.15 ps, 1.3%; branch 4 at q = (0, 0, 1/5), ×2, 28 cm⁻¹, 3.5 km/s, 1.5 ps, 1.0%; branch 97 at q = (1/3, 0, −1/5), ×2, 755 cm⁻¹, 16 km/s, 0.12 ps, 0.9%; branch 2 at q = (1/3, 0, −1/5), ×2, 19 cm⁻¹, 2.6 km/s, 2.0 ps, 0.8%. The modes nearest Γ also stand for the longer waves that the mesh misses, so their shares, and those of the lowest frequencies, depend on the mesh. The four-phonon rates are sampled at random, so the lifetime and share of a mode that is scattered mostly that way can be far off.", "It would be 14% higher without four-phonon scattering, the same with one isotope of each element, and 1% lower by relaxation times, which treat every collision as resisting the flow. Tunnelling between modes gives 68% of it, or 0.45 W/(m K), which is left out of the shares of the heat above. In grains of 100 nm, whose walls scatter every phonon, it is 0.66 W/(m K), or 100% as much. That includes 0.45 W/(m K) of tunnelling, which was calculated again with the walls' scattering added to the modes' widths. Of the heat in those grains, tunnelling aside, half is carried below 298 cm⁻¹ and nine tenths below 771, and the lowest three branches carry 14%. With tunnelling, the conductivity within such a grain is 0.43 W/(m K) along a, 0.82 along b and 0.77 along c. Tunnelling isn't calculated again for the mean values without four-phonon scattering and with one isotope of each element, but is held at 0.45 W/(m K).", "By the fitted force constants, the lowest optical mode at Γ is 24 cm⁻¹, with 71% of its kinetic energy on Cs and 19% on Cl; and the lowest mode of the waves that double the cell, at the zone-boundary point q = (1, 0, 0), is 12 cm⁻¹, with 59% of its kinetic energy on Cs, 22% on Cl (14% on Cl2) and 13% on Nb. Under 40 cm⁻¹ the fit can be off by tens of cm⁻¹, and can hide a weak instability. A mode can be low because its atoms are heavy, so these shares needn't show which atom is held most loosely.", "At 600 K its phonons are strongly damped. Heat then also shifts their frequencies, which is left out, and can change the value by a third or more.", "In its harmonic spectrum, by frozen waves, a mode at Γ or on the zone's boundary is too soft, beside the calculation's noise, to be sure of its frequency or that it's real."]}, "run_times": {"this_property": ["Drawing of randomly displaced supercells: 5 s on 4 vCPUs (AMD EPYC).", "r²SCAN+rVV10 single point, 74 runs: from 11 s (102 atoms, 1 k-point) to 2.9 min (170 atoms, 4 k-points) on 16 vCPUs, summing to 47 min.", "r²SCAN DFPT permittivity and Born charges with their ground state (34 atoms, 3×3×3 k-mesh, further k-points of its own for the field's response): 85 s on 16 vCPUs (Intel Xeon).", "phono3py and FourPhonon, phonon Boltzmann transport with three-phonon scattering and randomly sampled four-phonon processes, after a fit of force constants to given forces (34 atoms, 150 three-phonon q-points): 13 min on 16 vCPUs (AMD EPYC).", "Together these used 16 vCPU-hours."]}}